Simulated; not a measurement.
{"formula": "Ca3BN3", "space_group": "P4/mmm", "property": "Bader charges", "method": {"name": "r²SCAN, with Bader's analysis of the density", "program": "our DFT code", "known_error": "In our tests on over 100 crystals, our DFT code's and VASP's mean charges of an element differed by 0.01 e in the median, and by about 0.3 e at most, in perchlorates, where our DFT code's match a calculation with all the electrons."}, "notes": ["Sites are numbered by element in the order of the structure's list, and are given only where an element's atoms differ by 0.05 e or more.", "A Bader charge is not an oxidation state: in a salt it's usually smaller, and in an alloy it also counts how the atoms share the space.", "Our own script averages the atoms' charges, and gives any maximum of the density on a bond between two like atoms of a non-metal or metalloid to those atoms."], "values": {"mean_charges_e": {"Ca": 1.45, "B": 2.08, "N": -2.14}, "charges_of_unlike_sites_e": {"N1": -1.98, "N2": -2.22}, "mean_basin_volumes_Å3": {"Ca": 12.9, "B": 3.7, "N": 19.9}}, "structure": {"cell": {"a": 3.547, "c": 8.108}, "sites": [["Ca", "1a", 0, 0, 0], ["Ca", "2h", 0.5, 0.5, 0.2771], ["B", "1b", 0, 0, 0.5], ["N", "1c", 0.5, 0.5, 0], ["N", "2g", 0, 0, 0.334]], "relaxed_in": "r²SCAN", "starting_structure": "a measured one from the Crystallography Open Database"}, "ground_state": {"method": "r²SCAN", "program": "our DFT code", "energy_above_hull_meV_per_atom": 0, "magnetic_order": "none"}, "notes_on_the_results": {"notes": ["The remaining notes are on the crystal's structure and ground state.", "At its size, the gap in r²SCAN is typically 20 to 40% too narrow, by our tests, and can be under half the real one."]}, "run_times": {"this_property": ["Our DFT code, r²SCAN single point with Bader charges (7 atoms, 384 k-points): 3 s on 4 vCPUs (AMD EPYC)."]}}